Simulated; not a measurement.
{"formula": "Pt2Te3", "space_group": "R-3m", "property": "phonon spectrum", "method": {"name": "harmonic phonons by finite displacements in r²SCAN+rVV10", "program": "The DFT code for the forces and phonopy 4.13 for the interpolation, with our own scripts for the force constants and sums", "known_error": "In our tests on crystals that r²SCAN makes metals without moments, the entropy at 298 K was typically 2% from the measured one and at worst 13% too low (13 crystals), the highest optical frequency at Γ, without any longitudinal shift, typically 4% and at worst 14% (14), and the zone's boundary wasn't tested."}, "notes": ["The force constants are from frozen waves at 4 distinct wavevectors, on a superlattice that is at least 8 Å across. One 10.5 Å across wasn't run, since it might have passed our limits on one calculation's memory, time or number of runs. The softest waves were calculated again with more k-points.", "The electrons are smeared by 0.15 eV, which weakens any anomaly that comes from the Fermi surface.", "The sums over the modes are given whether or not the crystal survives to each temperature, and leave out anharmonicity, thermal expansion and the electrons' part.", "The k-points can move a metal's low modes far: in our tests a denser mesh raised one by half in one metal, and made a large imaginary one real in another.", "An instability that the Fermi surface causes between the calculated wavevectors could be missed, as could a weak one to a uniform strain.", "The Debye temperature is that of a Debye spectrum with the same mean frequency, and can lie far from the usual one, which rests on the sound waves.", "The dispersion's lines are in the reciprocal axes of the conventional cell, and run from Γ up to the wave that doubles the primitive cell. A point with * is interpolated, which is least sure for the lowest branches, and can make a real mode imaginary. On a superlattice under 10 Å across, a low mode with * can be off by half or more, as one was in our test of HfVGe.", "Wavevectors q are in the reciprocal axes of the conventional cell.", "The values leave out spin–orbit coupling."], "caution": "Some of these results are doubtful; see the notes after them.", "structure": {"cell": {"a": 4.012, "c": 51.682}, "sites": [["Pt", "6c", 0, 0, 0.0514], ["Pt", "6c", 0, 0, 0.1526], ["Te", "6c", 0, 0, 0.255], ["Te", "6c", 0, 0, 0.3585], ["Te", "6c", 0, 0, 0.4626]], "relaxed_in": "r²SCAN+rVV10", "starting_structure": "a calculated one from the Materials Project"}, "values": {"has_imaginary_modes": false, "highest_frequency_cm-1": 180, "optical_frequencies_at_gamma_cm-1": [27, 27, 30, 30, 36, 39, 89, 89, 117, 118, 118, 122, 122, 146, 154, 154, 154, 157, 166, 170, 174, 176, 176, 178, 178, 179, 179], "frequencies_at_zone_boundary_cm-1": {"q = (0, 0, 3/2)": [16, 16, 17, 17, 20, 23, 33, 33, 44, 89, 89, 116, 118, 118, 122, 122, 145, 154, 154, 154, 156, 166, 171, 174, 175, 175, 178, 178, 178, 178], "q = (0, 1/2, 1)": [61, 67, 76, 78, 80, 82, 89, 98, 102, 109, 112, 113, 115, 117, 124, 130, 152, 157, 158, 160, 161, 162, 162, 170, 173, 173, 174, 176, 177, 180], "q = (1/2, 0, 1/2)": [61, 69, 73, 74, 83, 84, 89, 98, 102, 109, 111, 113, 115, 118, 124, 129, 152, 156, 158, 159, 161, 162, 162, 169, 173, 173, 174, 176, 177, 180]}, "dispersion_cm-1": {"(ζ, 0, 0)": {"ζ = 0": [0, 0, 0, 27, 27, 30, 30, 36, 39, 89, 89, 117, 118, 118, 122, 122, 146, 154, 154, 154, 157, 166, 170, 174, 176, 176, 178, 178, 179, 179], "ζ = 3/4*": [44, 47, 48, 49, 51, 54, 76, 82, 87, 89, 98, 110, 120, 122, 133, 139, 148, 149, 151, 156, 157, 166, 167, 169, 175, 175, 176, 176, 177, 178], "ζ = 3/2": [61, 67, 76, 78, 80, 82, 89, 98, 102, 109, 112, 113, 115, 117, 124, 130, 152, 157, 158, 160, 161, 162, 162, 170, 173, 173, 174, 176, 177, 180]}, "(ζ, ζ, 0)": {"ζ = 0": [0, 0, 0, 27, 27, 30, 30, 36, 39, 89, 89, 117, 118, 118, 122, 122, 146, 154, 154, 154, 157, 166, 170, 174, 176, 176, 178, 178, 179, 179], "ζ = 1/3*": [77, 82, 82, 84, 84, 101, 105, 105, 111, 111, 116, 116, 118, 118, 120, 121, 140, 150, 154, 164, 164, 165, 166, 168, 168, 170, 172, 172, 176, 176], "ζ = 1/2": [61, 67, 76, 78, 80, 82, 89, 98, 102, 109, 112, 113, 115, 117, 124, 130, 152, 157, 158, 160, 161, 162, 162, 170, 173, 173, 174, 176, 177, 180]}, "(0, 0, ζ)": {"ζ = 0": [0, 0, 0, 27, 27, 30, 30, 36, 39, 89, 89, 117, 118, 118, 122, 122, 146, 154, 154, 154, 157, 166, 170, 174, 176, 176, 178, 178, 179, 179], "ζ = 3/4*": [9, 9, 11, 23, 23, 30, 32, 32, 43, 89, 89, 116, 118, 118, 122, 122, 145, 154, 154, 154, 157, 166, 171, 174, 175, 175, 178, 178, 178, 178], "ζ = 3/2": [16, 16, 17, 17, 20, 23, 33, 33, 44, 89, 89, 116, 118, 118, 122, 122, 145, 154, 154, 154, 156, 166, 171, 174, 175, 175, 178, 178, 178, 178]}}, "density_of_states": {"bin_width_cm-1": 10, "percent_of_modes": [0, 0, 1, 2, 3, 3, 5, 6, 5, 7, 5, 7, 8, 3, 5, 9, 13, 19, 0]}, "mean_frequency_cm-1": 126, "mean_frequency_by_element_cm-1": {"Pt": 123, "Te": 128}, "debye_temperature_of_the_mean_frequency_K": 241, "widest_gap_cm-1": 0, "zero_point_energy_meV_per_atom": 23.4, "vibrational_free_energy_meV_per_atom": {"50 K": 23, "100 K": 17, "200 K": -7, "298 K": -43, "600 K": -197, "1000 K": -462}, "vibrational_entropy_J_per_K_mol_atoms": {"50 K": 5.3, "100 K": 15.5, "200 K": 30.3, "298 K": 39.8, "600 K": 56.9, "1000 K": 69.6}, "isochoric_heat_capacity_J_per_K_mol_atoms": {"50 K": 10.1, "100 K": 18.8, "200 K": 23.1, "298 K": 24.1, "600 K": 24.7, "1000 K": 24.9}, "isochoric_specific_heat_at_298_K_J_per_g_K": 0.156, "mean_on_site_force_constant_N_per_m": {"Pt": 199, "Te": 135}, "rms_displacement_along_one_axis_at_298_K_Å": {"Pt": 0.075, "Te": 0.082}, "rms_displacement_along_one_axis_at_0_K_Å": {"Pt": 0.03, "Te": 0.035}, "rms_displacement_by_axis_at_298_K_Å": {"Pt": {"c": 0.086, "perpendicular to c": 0.069}, "Te": {"c": 0.088, "perpendicular to c": 0.078}}}, "ground_state": {"method": "r²SCAN+rVV10", "program": "dft", "energy_above_hull_meV_per_atom": 0, "magnetic_order": "none"}, "notes_on_the_results": {"notes": ["The zone's boundary is listed only where a wave doubles the cell. The softest mode there has 57% of its kinetic energy on Pt and 43% on Te, and moves the atoms mostly perpendicular to c.", "The spectrum has no gap wider than 6 cm⁻¹.", "The displacements are rough, since they rest on long waves that slide layers, chains or molecules past one another.", "The remaining notes are on the crystal's structure and ground state.", "The crystal's relaxation began in space group C2/m with 10 atoms in the primitive cell, and ended within 0.03 Å of the higher symmetry of space group R-3m."]}, "run_times": {"this_property": ["r²SCAN+rVV10 single point, 42 runs: from 5 s (10 atoms, 512 k-points) to 5.1 min (20 atoms, 676 k-points) on 16 vCPUs, summing to 64 min.", "phonopy, phonon spectrum and thermal properties from given force constants (10 atoms): 1 s on 4 vCPUs (Intel Xeon).", "phonopy, phonon density of states from given force constants (10 atoms): 2 s on 4 vCPUs (AMD EPYC).", "phonopy, phonon dispersion from given force constants (10 atoms): 2 s on 4 vCPUs (AMD EPYC).", "Together these used 17 vCPU-hours."]}}